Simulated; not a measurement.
{"formula": "C17H16O4", "space_group": "P1", "property": "electric field gradients and quadrupole couplings", "method": {"name": "r²SCAN+rVV10", "program": "dft", "known_error": "In our tests on 74 crystals, 83 quadrupole couplings of various elements lay typically 10% from the measured ones, and within 25% four times in five, though small ones can be far off."}, "notes": ["The gradients are for atoms at rest. Vzz is the tensor's principal value of largest size. A coupling is the size of eQVzz/h, for the isotope's tabulated quadrupole moment Q (Stone, IAEA, INDC(NDS)-0833, 2021). A site's number counts its element's sites in the structure's order.", "Our tests had no ²H. Where water or a CH₃, NH₃ or NH₄ group turns, a measured coupling is an average, and can be far smaller.", "The remaining notes are on the crystal's structure and ground state.", "In a crystal of molecules, the gap in r²SCAN+rVV10 was typically 35 to 45% narrower than by G₀W₀ in our tests."], "caution": "Some of these results are doubtful; see the notes after them.", "values": {"sites": {"C1": {"Vzz_1e21_V_per_m2": 1.93, "asymmetry": 0.56}, "C2": {"Vzz_1e21_V_per_m2": -3.26, "asymmetry": 0.3}, "C3": {"Vzz_1e21_V_per_m2": -3.17, "asymmetry": 0.45}, "C4": {"Vzz_1e21_V_per_m2": 1.85, "asymmetry": 0.28}, "C5": {"Vzz_1e21_V_per_m2": 1.8, "asymmetry": 0.32}, "C6": {"Vzz_1e21_V_per_m2": 4.28, "asymmetry": 0.21}, "C7": {"Vzz_1e21_V_per_m2": -0.88, "asymmetry": 0.78}, "C8": {"Vzz_1e21_V_per_m2": 4.33, "asymmetry": 0.22}, "C9": {"Vzz_1e21_V_per_m2": 2.13, "asymmetry": 0.17}, "C10": {"Vzz_1e21_V_per_m2": 4.26, "asymmetry": 0.12}, "C11": {"Vzz_1e21_V_per_m2": -3.2, "asymmetry": 0.43}, "C12": {"Vzz_1e21_V_per_m2": 2.05, "asymmetry": 0.17}, "C13": {"Vzz_1e21_V_per_m2": 4.64, "asymmetry": 0.07}, "C14": {"Vzz_1e21_V_per_m2": 1.76, "asymmetry": 0.18}, "C15": {"Vzz_1e21_V_per_m2": -3.38, "asymmetry": 0.4}, "C16": {"Vzz_1e21_V_per_m2": 2.11, "asymmetry": 0.19}, "C17": {"Vzz_1e21_V_per_m2": 2.33, "asymmetry": 0.14}, "H1": {"Vzz_1e21_V_per_m2": 2.9, "asymmetry": 0.08, "isotope": "2H", "quadrupole_coupling_size_MHz": 0.2, "highest_NQR_line_MHz": 0.154}, "H2": {"Vzz_1e21_V_per_m2": 2.68, "asymmetry": 0.07, "isotope": "2H", "quadrupole_coupling_size_MHz": 0.185, "highest_NQR_line_MHz": 0.142}, "H3": {"Vzz_1e21_V_per_m2": 2.94, "asymmetry": 0.07, "isotope": "2H", "quadrupole_coupling_size_MHz": 0.203, "highest_NQR_line_MHz": 0.155}, "H4": {"Vzz_1e21_V_per_m2": 2.73, "asymmetry": 0.08, "isotope": "2H", "quadrupole_coupling_size_MHz": 0.189, "highest_NQR_line_MHz": 0.145}, "H5": {"Vzz_1e21_V_per_m2": 2.64, "asymmetry": 0.01, "isotope": "2H", "quadrupole_coupling_size_MHz": 0.183, "highest_NQR_line_MHz": 0.137}, "H6": {"Vzz_1e21_V_per_m2": 2.66, "asymmetry": 0.04, "isotope": "2H", "quadrupole_coupling_size_MHz": 0.184, "highest_NQR_line_MHz": 0.14}, "H7": {"Vzz_1e21_V_per_m2": 2.65, "asymmetry": 0.07, "isotope": "2H", "quadrupole_coupling_size_MHz": 0.183, "highest_NQR_line_MHz": 0.14}, "H8": {"Vzz_1e21_V_per_m2": 2.88, "asymmetry": 0.06, "isotope": "2H", "quadrupole_coupling_size_MHz": 0.199, "highest_NQR_line_MHz": 0.153}, "H9": {"Vzz_1e21_V_per_m2": 2.65, "asymmetry": 0.07, "isotope": "2H", "quadrupole_coupling_size_MHz": 0.183, "highest_NQR_line_MHz": 0.141}, "H10": {"Vzz_1e21_V_per_m2": 2.66, "asymmetry": 0.08, "isotope": "2H", "quadrupole_coupling_size_MHz": 0.184, "highest_NQR_line_MHz": 0.142}, "H11": {"Vzz_1e21_V_per_m2": 2.66, "asymmetry": 0.07, "isotope": "2H", "quadrupole_coupling_size_MHz": 0.184, "highest_NQR_line_MHz": 0.141}, "H12": {"Vzz_1e21_V_per_m2": 2.76, "asymmetry": 0.08, "isotope": "2H", "quadrupole_coupling_size_MHz": 0.19, "highest_NQR_line_MHz": 0.146}, "H13": {"Vzz_1e21_V_per_m2": 2.95, "asymmetry": 0.08, "isotope": "2H", "quadrupole_coupling_size_MHz": 0.204, "highest_NQR_line_MHz": 0.157}, "H14": {"Vzz_1e21_V_per_m2": 2.65, "asymmetry": 0.06, "isotope": "2H", "quadrupole_coupling_size_MHz": 0.183, "highest_NQR_line_MHz": 0.14}, "H15": {"Vzz_1e21_V_per_m2": 2.91, "asymmetry": 0.1, "isotope": "2H", "quadrupole_coupling_size_MHz": 0.201, "highest_NQR_line_MHz": 0.156}, "H16": {"Vzz_1e21_V_per_m2": 2.89, "asymmetry": 0.07, "isotope": "2H", "quadrupole_coupling_size_MHz": 0.2, "highest_NQR_line_MHz": 0.153}, "O1": {"Vzz_1e21_V_per_m2": 16.9, "asymmetry": 0.97, "isotope": "17O", "quadrupole_coupling_size_MHz": 10.5, "highest_NQR_line_MHz": 2.78}, "O2": {"Vzz_1e21_V_per_m2": 17.0, "asymmetry": 0.93, "Vzz_axis": "at 32° to its shortest bond (to C)", "isotope": "17O", "quadrupole_coupling_size_MHz": 10.6, "highest_NQR_line_MHz": 2.82}, "O3": {"Vzz_1e21_V_per_m2": 17.6, "asymmetry": 0.77, "Vzz_axis": "at 31° to its shortest bond (to C)", "isotope": "17O", "quadrupole_coupling_size_MHz": 10.9, "highest_NQR_line_MHz": 3.0}, "O4": {"Vzz_1e21_V_per_m2": 17.3, "asymmetry": 0.77, "Vzz_axis": "at 31° to its shortest bond (to C)", "isotope": "17O", "quadrupole_coupling_size_MHz": 10.7, "highest_NQR_line_MHz": 2.93}}}, "structure": {"cell": {"a": 4.574, "b": 8.067, "c": 9.06, "alpha": 92.71, "beta": 94.5, "gamma": 104.85}, "sites": [["C", "1a", 0, 0, 0], ["C", "1a", -0.0127, 0.3733, 0.5214], ["C", "1a", 0.0762, 0.378, 0.221], ["C", "1a", 0.1124, 0.2523, 0.4539], ["C", "1a", 0.1553, 0.2516, 0.3035], ["C", "1a", 0.268, 0.1108, 0.2319], ["C", "1a", 0.2891, 0.1264, 0.0635], ["C", "1a", 0.3241, 0.3084, 0.0185], ["C", "1a", 0.4668, 0.7444, 0.9421], ["C", "1a", 0.5608, 0.8909, 0.5709], ["C", "1a", 0.5926, 0.8403, 0.8272], ["C", "1a", 0.6046, 0.7756, 0.0867], ["C", "1a", 0.7974, 0.4747, 0.7344], ["C", "1a", 0.8618, 0.9713, 0.8559], ["C", "1a", 0.8749, 0.9033, 0.1127], ["C", "1a", 0.9116, 0.5, 0.438], ["C", "1a", 0.9609, 0.5026, 0.289], ["H", "1a", 0.1718, 0.1548, 0.5198], ["H", "1a", 0.296, 0.3103, 0.8981], ["H", "1a", 0.2554, 0.6462, 0.9184], ["H", "1a", 0.4051, 0.8395, 0.4725], ["H", "1a", 0.4857, 0.0856, 0.0293], ["H", "1a", 0.4801, 0.1011, 0.2907], ["H", "1a", 0.5483, 0.3899, 0.06], ["H", "1a", 0.4994, 0.7036, 0.1753], ["H", "1a", 0.5817, 0.0286, 0.5907], ["H", "1a", 0.564, 0.4512, 0.6837], ["H", "1a", 0.786, 0.8734, 0.5539], ["H", "1a", 0.7983, 0.4489, 0.851], ["H", "1a", 0.8149, 0.5959, 0.4873], ["H", "1a", 0.9192, 0.6083, 0.7239], ["H", "1a", 0.96, 0.0499, 0.7695], ["H", "1a", 0.9094, 0.6016, 0.223], ["O", "1a", 0.0446, 0.9463, 0.2468], ["O", "1a", 0.098, 0.3839, 0.0716], ["O", "1a", 0.4354, 0.7976, 0.6902], ["O", "1a", 0.9486, 0.3597, 0.6682]], "relaxed_in": "r²SCAN+rVV10", "starting_structure": "a measured one from the Crystallography Open Database"}, "ground_state": {"method": "r²SCAN+rVV10", "program": "dft", "energy_above_hull_meV_per_atom": 229, "magnetic_order": "none"}, "notes_on_the_results": {"notes": ["By Löwdin's projections, O2's p orbital along the axis of Vzz holds 1.26 electrons, and the two across it 1.73 each on average; O3's p orbital along the axis of Vzz holds 1.25 electrons, and the two across it 1.73 each on average; O4's p orbital along the axis of Vzz holds 1.25 electrons, and the two across it 1.73 each on average. These counts move charge from anions to cations, so they compare only between sites with like neighbours, and to about 0.03 electron. In our tests such counts followed large changes of a gradient, but not always those of about 10%.", "Where the asymmetry is near 1, Vzz's sign and axis say little.", "The remaining notes are on the crystal's structure and ground state.", "Its volume ends 7% smaller than in the measured structure from which it began. The calculation leaves out thermal and zero-point expansion."]}, "run_times": {"this_property": ["r²SCAN+rVV10 single point with electric field gradients (37 atoms, 128 k-points): 22 s on 16 vCPUs (AMD EPYC).", "r²SCAN+rVV10 single point (37 atoms, 128 k-points): 28 s on 16 vCPUs (AMD EPYC).", "Together these used 13 vCPU-minutes."]}}